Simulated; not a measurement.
{"property": "capture of carriers at a defect's level", "host": "monoclinic HfO₂", "formula": "HfO2", "space_group": "P2_1/c", "defect": "Ca on a site of Hf next to Sr on a site of Hf", "symbol": "Ca_Hf–Sr_Hf", "level": "(-1/-2)", "method": "Every value is calculated by DFT, and not measured, in our plane-wave PAW DFT code. Each is under its method's name: the screened hybrid HSE06; DD-r²SCAN, which is r²SCAN with a share of 1/ε∞ = 0.22 of unscreened exact exchange; the middle-range hybrid HISS; or plain r²SCAN, whose gap is too narrow. The cell has 144 sites, on r²SCAN's lattice, with one mean-value k-point and smooth cutoffs centred on 510 eV (HSE06 and HISS) and 540 eV (DD-r²SCAN and r²SCAN). Each charge's start came from a search of many sites, shapes and spins in r²SCAN and HSE06, on an earlier build, or from further HSE06 relaxations that bettered it. HSE06 relaxed those starts. To find two states that a downhill path joins, one charge's structure is then given the other charge and relaxed. Each method relaxed both states at those spins, and followed each along the line through the minima, with closed shells kept unpolarised. Lower electronic states were searched for at both minima's structures, and not at the other points. The points take a looser SCF tolerance than the default, which moved a test's energy by under 0.2 meV. Where the carrier leaves its orbital on the defect, the difference of the two curves is extended as a straight line. Levels have Kumagai and Oba's correction (Phys. Rev. B 89, 195205), and count from that method's own band edges. The ions beyond the cell are added, as a second vibration that a point charge displaces, to the relaxation energies, Huang–Rhys factors, light, barriers and cross-sections. Cross-sections follow Alkauskas, Yan and Van de Walle (Phys. Rev. B 90, 075202), on each method's anharmonic curves. All take HSE06's electron–phonon coupling with the bands within 26 meV of the edge, uncorrected for the cell's charge, and a point charge's Sommerfeld factor at HSE06's harmonic mean mass. That analysis is by our own code. There is no spin–orbit coupling, dispersion term, vibrational entropy or narrowing of the gap by vibrations.", "lab_check": {"result": "This kind missed most of the marks that were set before it was compared with measurements. Only its levels passed. The figures are HSE06's, mostly for Si, Ge and GaN, and no gate oxide or silicon nitride was checked.", "levels": "Passed in HSE06 and DD-r²SCAN, and missed in the other two. 55 of 57 were found, and missed by 0.13 eV on average (10% of the gap), and by up to 0.67. DD-r²SCAN's missed by 0.13, HISS's by 0.18 and r²SCAN's by 0.28. Differences within a host missed by 0.14 eV, which is 90% of their mean size, though those over 0.2 eV had the right sign in 93% of pairs. The only three in oxides (Ga₂O₃ and ZnO) were all about 0.4 eV too shallow (34 to 71% of their depth). HSE06's gaps of GaN and AlN are 8% too narrow, and the other hybrids' 5 to 16% too wide. Oxides' gaps may be further off.", "relaxation_energies": "Missed. 20 were too large by 0.17 eV on average (53% of the measured mean), as an offset and not a factor, and the other hybrids' were larger still. In GaN about 0.07 eV of that comes from how the measured ones are defined. Changes within a host were good to 28%, and those over 0.1 eV had the right sign in 96% of pairs. Ten phonon energies were 37% too low, largely as they leave out the ions beyond the cell.", "light": "Missed. All 16 energies were too low, by 0.45 eV on average (17%; DD-r²SCAN's missed by 12% and HISS's by 11%) and by up to 1.3 in ZnO, though changes over 0.2 eV within a host all had the right sign. Ten widths in GaN were within 11% on average, but their order was unreliable.", "cross_sections": "Missed badly. 30 of 44 got a value. The 16 that release under three times their relaxation energy were off by a median factor of 10, and by up to 10⁵. The other 14 were off by a median factor of about 6,000, and by up to 10¹⁰ or more, nearly all too low, as were all 7 at attractive centres.", "barriers": "Missed. The cross-sections' own had a value for only 11, which missed by 0.02 eV on average, or as much as their size. Of the 16 classical barriers on the curves, 8 were under 0.1 eV, and the rest were 0.12 to 2.3 eV. So a high barrier or a small cross-section here doesn't show that the real capture is slow."}, "known_error": "A random sample, of 69 levels of 25 defects, was repeated in HSE06 in a cell about twice as large, at one k-point. In gaps over 2 eV the levels moved by 0.3% of the gap on average, the relaxation energies by 1.5% of their mean and the barriers by 5% of theirs. In narrower gaps those were 1.3%, 7% and 27%, the last mostly in a few cases. Cross-sections typically moved under twofold, but at worst by over 10⁵ (in Ge). By the later, fuller set of those repeats, about one in nine distances between the minima, and one in seven Huang–Rhys factors, moved by 10% or more. Searching 26 crossings in all coordinates changed their barriers by about 20% of their mean, and lowered 5 by over 0.1 eV. In a small cell, VASP's HSE06 repeated 172 sums of the two relaxation energies to 0.3% of their mean in the wider gaps, and to 0.5% in the narrower. In one more it ended in another electronic state, and was 55% higher. A barrier that rests on an extended curve is rough. Searching 61 defects again, with three times the random moves, found a lower state at 7 of their 183 stable charges (4%).", "definitions": "Q is the mass-weighted distance along the straight line from the higher charge's minimum (x = 0) to the lower's (x = 1). A charge's relaxation energy is its energy at the other's structure above its own minimum. Its phonon energy is from the cell's curvature along Q about that minimum, and its Huang–Rhys factor counts the phonons in its relaxation. A barrier on the curves is the least classical energy at which the two states meet, with the carrier at its band's edge. Tunnelling or a crossing off the line can make a real activation energy far lower, and a repulsive centre's field adds to it. Marcus's is (released − λ)²/4λ, for the mean relaxation energy λ, where the two are within twofold. A capture is inverted if it releases more than the final charge's relaxation energy. Light's energies are vertical ones, between the level and that band's edge. They're given where they lie in the gap and both charges keep the carrier on the defect, and don't show that it glows. A width is at half height, for a Gaussian. It takes one vibration along the line for all those in the cell, and so is narrower than they would give wherever soft and stiff ones both take part. A cross-section is for direct capture by many phonons alone, into one final structure, and is the coefficient over √(3kT/m), with the density-of-states mass. It leaves out capture through excited or hydrogen-like states, other vibrations, Auger capture and light, so a real one can be far larger. The carrier is taken to be in its band, though many oxides trap holes by themselves. A host's atom between the sites, with an empty site beside it, has sometimes just swung aside by about 1 Å, with its bonds whole. A small v is a vacancy.", "notes_with_values_in_HSE06_unless_they_name_another_method": ["In this host HSE06 traps a hole with no defect, about 0.11 eV from its band's edge. So a defect binds one only by as much as its level is deeper than that.", "Some of these results are doubtful; see the notes after them."], "band_gap_eV": {"HSE06": 5.72, "DD-r²SCAN": 6.58, "HISS": 6.58, "r²SCAN": 4.59}, "level_above_valence_band_eV": {"HSE06": 0.88, "DD-r²SCAN": 1.36, "HISS": 1.41, "r²SCAN": 0.34}, "distance_between_the_minima_u½Å": {"HSE06": 3.02, "DD-r²SCAN": 3.17, "HISS": 3.28, "r²SCAN": 2.57}, "longest_move_of_an_atom_Å": {"HSE06": 0.22, "DD-r²SCAN": 0.16, "HISS": 0.17, "r²SCAN": 0.27}, "part_of_each_relaxation_energy_from_ions_beyond_the_cell_eV": 0.28, "states": [{"charge": -1, "net_spin_μB": 1, "structure_in_HSE06": "One O lies between the sites, with 1 O at 1.45 Å, 1 Hf at 2.20 Å, 1 Ca at 2.27 Å and 1 Sr at 2.44 Å. One Ca lies on a 7-fold site of Hf, with 7 O at 2.21 to 2.41 Å. One Sr lies on a 7-fold site of Hf, with 7 O at 2.31 to 2.47 Å.", "relaxation_is_a_rough_one_from_an_extended_curve_in": "HSE06, DD-r²SCAN and r²SCAN", "relaxation_energy_eV": {"HSE06": 1.0, "DD-r²SCAN": 1.21, "HISS": 1.35, "r²SCAN": 0.88}, "phonon_energy_meV": {"HSE06": 29, "DD-r²SCAN": 29, "HISS": 29, "r²SCAN": 24}, "Huang_Rhys_factor": {"HSE06": 28.0, "DD-r²SCAN": 36.0, "HISS": 40.0, "r²SCAN": 28.0}}, {"charge": -2, "net_spin_μB": 0, "structure_in_HSE06": "One O lies between the sites, with 1 O at 1.45 Å, 1 Hf at 2.17 Å, 1 Ca at 2.27 Å and 1 Sr at 2.46 Å. One Ca lies on a 7-fold site of Hf, with 7 O at 2.20 to 2.40 Å. One Sr lies on a 7-fold site of Hf, with 7 O at 2.28 to 2.49 Å. A 3-fold site of O is empty, 1.71 Å from the O, 2.19 Å from the Ca and 1.87 Å from the Sr.", "relaxation_energy_eV": {"HSE06": 1.38, "DD-r²SCAN": 1.39, "HISS": 1.45, "r²SCAN": 1.08}, "phonon_energy_meV": {"HSE06": 32, "DD-r²SCAN": 31, "HISS": 32, "r²SCAN": 32}, "Huang_Rhys_factor": {"HSE06": 38.0, "DD-r²SCAN": 39.0, "HISS": 40.0, "r²SCAN": 28.0}}], "electron_capture": {"reaction": "Ca_Hf–Sr_Hf(-1) + e⁻ → Ca_Hf–Sr_Hf(-2)", "centre": "repulsive", "energy_released_eV": {"HSE06": 4.84, "DD-r²SCAN": 5.22, "HISS": 5.17, "r²SCAN": 4.24}, "barrier_on_the_curves_eV": {"DD-r²SCAN": "over 2.5", "HISS": "over 2.5"}, "Marcus's_barrier_eV": {"HSE06": "over 2.5", "DD-r²SCAN": "over 2.5", "HISS": "over 2.5", "r²SCAN": "over 2.5"}, "emitted_light_eV": {"HSE06": 3.47, "DD-r²SCAN": 3.83, "HISS": 3.72, "r²SCAN": 3.16}, "its_width_at_0_K_eV": {"HSE06": 0.58, "DD-r²SCAN": 0.56, "HISS": 0.56, "r²SCAN": 0.56}, "absorbed_light_that_frees_the_carrier_eV": {"HISS": 6.52}, "doubts_on_the_cross_section": "In HSE06 the capture releases over three times its relaxation energy, where one vibration gives far too little, and other routes usually take over. The coupling along the line is very weak, as it is where symmetry forbids it, so other vibrations, or a band just past the edge, may carry the capture.", "direct_multiphonon_cross_section_at_300_K_cm²": {"HSE06": "under 1e-24", "DD-r²SCAN": "under 1e-24", "HISS": "under 1e-24"}, "in_HSE06": {"coupling_eV_per_u½Å": 0.0013, "coupling_taken_at": "Ca_Hf–Sr_Hf(-1)", "Sommerfeld_factor_at_300_K": 0.009}}, "hole_capture": {"reaction": "Ca_Hf–Sr_Hf(-2) + h⁺ → Ca_Hf–Sr_Hf(-1)", "centre": "attractive", "energy_released_eV": {"HSE06": 0.88, "DD-r²SCAN": 1.36, "HISS": 1.41, "r²SCAN": 0.34}, "barrier_rests_on_an_extended_curve_in": "HSE06, DD-r²SCAN, HISS and r²SCAN", "barrier_on_the_curves_eV": {"HSE06": 0.01, "DD-r²SCAN": 0.01, "HISS": 0.0, "r²SCAN": 0.08}, "Marcus's_barrier_eV": {"HSE06": 0.02, "DD-r²SCAN": 0.0, "HISS": 0.0, "r²SCAN": 0.1}, "emitted_light_eV": {"HISS": 0.06}, "absorbed_light_that_frees_the_carrier_eV": {"HSE06": 2.25, "DD-r²SCAN": 2.75, "HISS": 2.86, "r²SCAN": 1.42}, "doubts_on_the_cross_section": "A value over 1.4e-14 cm² passes what s-wave scattering allows at 300 K, so it only shows that the capture is very fast.", "direct_multiphonon_cross_section_at_300_K_cm²": {"HSE06": 1.9e-12, "DD-r²SCAN": 2e-12, "HISS": 2.4e-12}, "its_range_among_the_hybrids_in_decades": 0.1, "in_HSE06": {"coupling_eV_per_u½Å": 0.044, "coupling_taken_at": "Ca_Hf–Sr_Hf(-1)", "Sommerfeld_factor_at_300_K": 30.0, "coefficient_at_300_K_cm³_per_s": 1.2e-05, "cross_section_cm²": {"150 K": 4.2e-12, "450 K": 1.1e-12}, "its_activation_energy_near_300_K_eV": -0.03}}, "agreement_between_methods": {"the_level_lies": {"in the gap's lower half": "HSE06, DD-r²SCAN, HISS and r²SCAN"}, "the_lower_barrier_on_the_curves_is": {"the hole's": "HSE06, DD-r²SCAN, HISS and r²SCAN"}, "the_electron's_capture_is": {"inverted": "HSE06, DD-r²SCAN, HISS and r²SCAN"}, "the_hole's_capture_is": {"not inverted": "HSE06 and r²SCAN", "inverted": "DD-r²SCAN and HISS"}, "range_of_λ_among_the_hybrids_as_percent_of_its_mean": 16}, "atoms_in_HSE06": {"orbital_that_takes_the_carrier": "By Löwdin's projections at x = 0.5 and one k-point, which can make like atoms differ, it has 58% on O8 (mostly p) and 16% on O12 (mostly p), and 6% on the half of the atoms that is furthest from the defect.", "bonds_and_near_distances_that_change_most_Å_from_-1_to_-2": ["O8–O12 2.40 → 2.70", "Hf3–O8 2.214 → 2.038", "O8–Hf4 2.073 → 1.947", "O14–Hf4 2.160 → 2.264", "O13–Hf4 2.093 → 2.185", "O8–Sr1 2.360 → 2.282", "Hf3–O11 2.054 → 2.129"], "columns": "atom | place at x = 0, in Å from the defect's middle | move to x = 1, in Å | moments at x = 0 and 1, in μB | Bader charges likewise", "nearest_atoms": ["O1 | -0.34 0.36 0.95 | 0.01 -0.06 0.08 | 0.01 0.00 | -0.72 -0.72", "Ca1 | -1.24 -1.53 0.05 | -0.01 0.00 0.00 | 0.00 0.00 | 1.58 1.58", "Sr1 | 1.61 1.04 -0.35 | -0.03 0.01 0.02 | 0.02 0.00 | 1.60 1.59", "O2 | -0.33 -0.65 1.99 | -0.06 -0.09 0.05 | 0.00 0.00 | -0.77 -0.77", "Hf1 | -1.66 0.86 2.64 | 0.00 -0.01 0.01 | 0.00 0.00 | 2.76 2.75", "O3 | -1.95 -2.97 -1.47 | 0.00 0.00 0.00 | 0.00 0.00 | -1.40 -1.40", "O4 | 0.77 -2.39 0.34 | 0.00 0.01 0.00 | 0.00 0.00 | -1.37 -1.38", "O5 | -2.39 -3.02 1.30 | 0.00 -0.01 0.00 | 0.00 0.00 | -1.40 -1.40", "O6 | 2.52 -0.42 1.19 | 0.00 0.00 0.01 | 0.00 0.00 | -1.39 -1.39", "O7 | -2.23 -0.25 -1.62 | 0.00 0.00 0.00 | 0.00 0.00 | -1.42 -1.43", "O8 | 0.56 3.08 0.23 | -0.06 -0.14 0.15 | 0.70 0.00 | -0.89 -1.34", "O9 | 0.84 1.85 -2.43 | 0.00 0.00 -0.01 | 0.00 0.00 | -1.36 -1.36", "Hf2 | -0.86 0.87 -2.74 | 0.00 0.01 0.00 | 0.00 0.00 | 2.70 2.70", "O10 | 2.92 -0.47 -1.62 | 0.00 -0.01 0.00 | 0.01 0.00 | -1.40 -1.40", "Hf3 | 1.28 3.42 2.29 | -0.04 -0.05 -0.07 | 0.01 0.00 | 2.76 2.75", "Hf4 | -1.35 3.87 0.07 | 0.15 -0.03 0.02 | 0.00 0.00 | 2.74 2.74", "O11 | 1.91 4.81 3.67 | 0.00 -0.01 -0.01 | 0.00 0.00 | -1.40 -1.41", "O12 | 0.01 5.25 -0.62 | -0.05 0.13 -0.01 | 0.18 0.00 | -1.27 -1.36", "O13 | -2.83 4.99 1.04 | 0.02 -0.02 0.00 | 0.00 0.00 | -1.41 -1.42", "O14 | -2.35 4.86 -1.57 | 0.01 -0.01 -0.01 | 0.00 0.00 | -1.42 -1.42"]}, "curves_in_HSE06": {"columns": "x | Q in u½Å | the cell's energy in eV above its own minimum, of Ca_Hf–Sr_Hf(-1) | of Ca_Hf–Sr_Hf(-2). Brackets mark a point that the curve leaves out, as one charge's electrons are changing their state there or before it, and a dash one that wasn't obtained.", "points": ["-1.62 | -4.91 | 2.609 | 7.341", "-1.20 | -3.63 | 1.405 | 5.208", "-0.79 | -2.40 | 0.606 | 3.477", "-0.40 | -1.20 | 0.150 | 2.125", "0.00 | 0.00 | 0.000 | 1.092", "0.25 | 0.76 | 0.056 | 0.617", "0.50 | 1.51 | 0.213 | 0.275", "0.75 | 2.27 | 0.431 | 0.069", "1.00 | 3.02 | (0.564) | 0.000", "1.36 | 4.10 | (0.719) | 0.142", "1.73 | 5.23 | (1.161) | 0.602", "2.11 | 6.39 | (1.934) | 1.402", "2.52 | 7.60 | – | 2.600"]}, "host_crystal": {"primitive_cell_Å": ["5.1136 0.0000 -0.0068", "0.0000 5.1816 0.0000", "-0.8647 0.0000 5.2237"], "supercell_matrix": [[-1, 2, -1], [1, 2, 1], [2, -1, -1]], "nearest_image_Å": 12.4, "means_over_directions_in_r²SCAN": {"optical_permittivity": 4.55, "static_permittivity": 17.6, "mean_longitudinal_optical_phonon_meV": 83}, "masses_of_one_band_and_valley_in_HSE06": {"electron": {"density_of_states": 1.6, "harmonic_mean": 1.3}, "hole": {"density_of_states": 3.1, "harmonic_mean": 2.7}}}, "notes_on_the_results": {"notes_with_values_in_HSE06_unless_they_name_another_method": ["This Ca_Hf–Sr_Hf(-1) lies 0.21 eV above the lowest that was found at that charge, and so is metastable. The level between the two charges' lowest states is at 1.09 eV from the valence band's edge.", "Ca_Hf–Sr_Hf(-1) is never the lowest charge (a negative U), by at least 0.31 eV: 0 and -2 are equal at 1.39 eV from the valence band's edge.", "In r²SCAN an atom ended over 0.25 Å from its start, so the values are for another structure than HSE06's."]}, "run_times": ["HSE06 relaxation and search for lower electronic states in our DFT code, 4 runs (144 atoms): 32 to 66 s each on one H100.", "HSE06 in our DFT code: both charges' relaxations, the points of both curves, and the searches for lower electronic states (144 atoms): 281 s on one H100.", "HSE06 relaxation of the perfect supercell, and band edges in the primitive cell, in our DFT code (144 atoms): 19 s on one H200.", "HSE06 electron–phonon couplings with the band edges in our DFT code (144 atoms): 124 s on one H100.", "DD-r²SCAN in our DFT code: both charges' relaxations, the points of both curves, and the searches for lower electronic states (144 atoms): 308 s on one H100.", "DD-r²SCAN relaxation of the perfect supercell, and band edges in the primitive cell, in our DFT code (144 atoms): 17 s on one H200.", "HISS in our DFT code: both charges' relaxations, the points of both curves, and the searches for lower electronic states (144 atoms): 357 s on one H100.", "HISS relaxation of the perfect supercell, and band edges in the primitive cell, in our DFT code (144 atoms): 49 s on one H200.", "r²SCAN in our DFT code: both charges' relaxations, the points of both curves, and the searches for lower electronic states (144 atoms): 2,058 s on 32 vCPUs (AMD EPYC 9755).", "r²SCAN relaxation of the perfect supercell, and band edges in the primitive cell, in our DFT code (144 atoms): 20 s on 32 vCPUs (AMD EPYC)."]}